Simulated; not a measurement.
{"formula": "Mg6CrVO8", "space_group": "P4/mmm", "property": "surface energy and work function", "of": {"face": "(1 0 1)", "terminations": ["MgVO2, with Mg2O2 at 0.95 Å beneath it as cut", "Mg2O2, with MgCrO2 at 0.95 Å beneath it as cut"]}, "method": {"name": "r²SCAN on a slab", "program": "dft", "known_error": "In our r²SCAN tests on four faces of Fe and Ni, work functions were 0.25 to 1.0 eV too low, and Fe's mean surface energy matched measurement; other magnets' are untested."}, "notes": ["The slab was started in the crystal's magnetic order, and no other was tried at the face.", "The surface stress is rough: in our test on one face of a metal, it went from 0.8 to 1.9 N/m with the mesh and the thickness.", "The moments are sizes, for each element's outermost atoms, however deep those lie. Each is within a sphere whose radius is about 0.4 of its atom's shortest bond, so a change in that bond at the face changes the value by that alone.", "The cut breaks 22.4 Mg–O (2.11 to 2.13 Å), 5.0 V–O (2.11 to 2.13 Å) and 2.5 Cr–O (2.13 Å) bonds per nm², for the two new faces together.", "The slab's two sides differ, so its energy and stress are their means, and any pair of numbers is in the order of the terminations.", "In r²SCAN+U (U = 1 eV on Cr and 1 eV on V) the crystal is a metal. Here it's relaxed and cut without the U, which our slabs keep only for closed shells, or for magnets with a clear gap. The slab's d or f electrons may still have settled in other orbitals than the crystal's, which isn't checked directly.", "The slab's atoms weren't shaken in DFT, so any distortion that orders the orbitals at the face may have been missed. In our tests with a U on six faces whose ions have a choice of orbitals, shaking lowered two surface energies, by 12 and 23%.", "The slab is bare and stoichiometric. A learned potential (PET-OMat) chose its cut and starting positions, from which r²SCAN relaxed it, with its middle held. A reconstruction may have been missed, and no other thickness was tried.", "The remaining notes are on the crystal's structure and ground state.", "Without a U, r²SCAN can turn an insulating oxide or halide with moments into a metal.", "r²SCAN can give a metal moments that are too large, or that the real one lacks, and can choose the wrong order.", "r²SCAN puts the magnetic metals Cr, Fe and Co too low in energy beside many of their compounds, so this crystal's energy above the hull may be too high."], "caution": "Some of these results are doubtful; see the notes after them.", "values": {"mean_surface_energy_J_per_m2": 1.55, "work_function_eV": [2.7, 2.34], "mean_tensile_surface_stress_averaged_over_directions_N_per_m": 2.5, "outer_atoms_move_out_from_slab_middle_A": [{"V": 0.02, "O": -0.11, "Mg": -0.12}, {"Mg": -0.08, "O": -0.08}], "moment_within_spheres_of_topmost_atoms_μB": [{"V": 2.21, "Cr": 2.75}, {"V": 2.15, "Cr": 2.92}], "their_moment_within_spheres_in_the_crystal_μB": [{"V": 2.16, "Cr": 3.18}, {"V": 2.16, "Cr": 3.18}]}, "structure": {"cell": {"a": 4.251, "c": 8.463}, "sites": [["Mg", "1a", 0, 0, 0], ["Mg", "1b", 0, 0, 0.5], ["Mg", "4i", 0, 0.5, 0.2496], ["Cr", "1c", 0.5, 0.5, 0], ["V", "1d", 0.5, 0.5, 0.5], ["O", "2e", 0, 0.5, 0.5], ["O", "2f", 0, 0.5, 0], ["O", "2g", 0, 0, 0.2501], ["O", "2h", 0.5, 0.5, 0.249]], "relaxed_in": "r²SCAN", "starting_structure": "a calculated one from the Materials Project", "slab": {"atoms": 192, "thickness_A": 11.4, "surface_cell": {"a": 8.5, "b": 18.94, "gamma": 90.0}}}, "ground_state": {"method": "r²SCAN", "program": "dft", "energy_above_hull_meV_per_atom": 93, "magnetic_order": "antiferromagnetic"}, "notes_on_the_results": {"notes": ["Those differ slightly, which adds to the error of any difference between the runs, and can by itself fail a check.", "Another cut of this face gives 1.52 J/m², as the mean of its two sides.", "The remaining notes are on the crystal's structure and ground state.", "Another structure of this formula, one from the Materials Project in space group P4/mmm too but with its atoms arranged differently, lies 10 meV per atom below the crystal.", "In its magnetic order, a distortion shifts atoms by up to 0.01 Å, which is averaged out in the structure that is given."]}, "run_times": {"this_property": ["The learned potential PET-OMat, first guess at the structure, which DFT may not use (64 atoms): 10 s on 4 vCPUs (AMD EPYC).", "The learned potential PET-OMat, screening and relaxations of candidate slabs, 6 runs: from 8 s (at most 96 atoms) to 3.1 min (at most 200 atoms, 7 faces) on 16 vCPUs (Intel Xeon), summing to 6.6 min.", "r²SCAN relaxation in a fixed cell (64 atoms, 36 k-points, spin-polarised, cell with vacuum, 5 steps): 14 min on 16 vCPUs (Intel Xeon).", "r²SCAN relaxation in a fixed cell (192 atoms, 15 k-points, spin-polarised, cell with vacuum, 6 steps): 3.1 h on 32 vCPUs (Intel Xeon).", "r²SCAN single point (64 atoms, 81 k-points, spin-polarised, cell with vacuum): 8.6 min on 16 vCPUs (Intel Xeon).", "r²SCAN single point (192 atoms, 28 k-points, spin-polarised, cell with vacuum): 55 min on 32 vCPUs (Intel Xeon).", "r²SCAN single point, 5 runs (spin-polarised): from 3.5 min (64 atoms, 324 k-points) to 34 min (192 atoms, 21 k-points, cell with vacuum) on 16 vCPUs (Intel Xeon), summing to 83 min.", "r²SCAN relaxation in a fixed cell, 2 runs (192 atoms, 10 k-points, spin-polarised, cell with vacuum): 26 min (14 steps) and 37 min (16 steps) on 32 vCPUs (Intel Xeon).", "Together these used 192 vCPU-hours.", "These runs were for 4 cuts of its faces together."]}}